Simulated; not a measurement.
{"formula": "SrCaAuBi", "space_group": "F-43m", "property": "piezoelectric response", "method": {"name": "r²SCAN+rVV10, from the Berry phases and stresses of strained cells, the Born charges and the vibrations at Γ, at 0 K, with the response to a field in r²SCAN", "program": "dft", "known_error": "In our tests of r²SCAN on three crystals like wurtzite, d₃₃ was 2 to 20% from the measured one, and a soft crystal's coefficients, or those whose electrons' and atoms' parts largely cancel, can be much further off."}, "notes": ["The coefficients are the independent ones of one domain, in Voigt's notation, with x along a and y in the plane of a and b. e is for a held strain, and d for a free crystal. Both change sign in the inverted crystal.", "The remaining notes are on the crystal's structure and ground state.", "The ground state's two gaps alone don't show whether spin–orbit coupling has inverted the bands.", "Without spin–orbit coupling, the gap in r²SCAN+rVV10 of a compound of Pb, Bi or Po can be far wider than the real one, as it is in PbTe and Bi₂Te₃.", "With spin–orbit coupling a gap in r²SCAN+rVV10 is usually too narrow, unless the bands are inverted, so it needn't be nearer the real one than the gap without."], "caution": "Some of these results are doubtful; see the notes after them.", "values": {"largest_longitudinal_e_C_per_m2": 0.06, "largest_longitudinal_d_pC_per_N": null, "largest_shear_d_pC_per_N": null, "size_of_hydrostatic_d_pC_per_N": 0.0, "largest_longitudinal_g_mV_m_per_N": 5.1, "largest_thickness_coupling_k2_percent": 0.0, "largest_shear_thickness_coupling_k2_percent": 0.0, "largest_clamped_film_e31f_C_per_m2": 0.07, "largest_harvesting_figure_GPa": 0.01, "e_C_per_m2": {"e14": 0.05}, "d_pC_per_N": null, "elastic_constants_GPa": {"C11": 93.2, "C12": 20.0, "C44": 15.5}}, "structure": {"cell": {"a": 7.726}, "sites": [["Sr", "4a", 0, 0, 0], ["Ca", "4b", 0.5, 0.5, 0.5], ["Au", "4c", 0.25, 0.25, 0.25], ["Bi", "4d", 0.75, 0.75, 0.75]], "relaxed_in": "r²SCAN+rVV10", "starting_structure": "a calculated one from the Alexandria database"}, "ground_state": {"method": "r²SCAN+rVV10", "program": "dft", "energy_above_hull_meV_per_atom": 54, "magnetic_order": "none"}, "notes_on_the_results": {"notes": ["Strain coefficient, for a free crystal, as calculated but too unsure to count: d₁₄ = 3.2 pC/N.", "The longitudinal e is largest in size along [111], at +0.06 C/m². Of that, +0.04 comes from the electrons with the atoms held, and +0.02 from the atoms' shifts.", "A plate's most nearly longitudinal thickness vibration has a coupling k² of under 0.1%, however the plate is cut. A shear thickness vibration's k² is under 0.1% in any cut.", "In a film that its substrate holds in the plane, the transverse coefficient e₃₁,f, which is the charge on its faces for a stretch in the plane, is up to 0.07 C/m² in size, with the film's normal along (x, y, z) = (0.40, 0.40, 0.83). With that normal, e₃₁,f is −0.07 C/m² for a stretch along (x, y, z) = (0.71, −0.71, 0.00), against −0.02 for one across that. Of the −0.07, −0.04 comes from the electrons with the atoms held, and −0.03 from the atoms' shifts. The harvesting figure e₃₁,f²/ε is under 0.1 GPa.", "The strain coefficients d are too unsure to count one by one, since together they would change by more than a quarter with C₁₁, C₂₂, … C₆₆ each 1 GPa stiffer and the vibrations stiffer by their likely error. Most of that change comes from the vibrations, the lowest of which is at 40 cm⁻¹. So stiffened, the largest longitudinal d would be 1.3 pC/N and the largest shear coefficient would be 2.2 pC/N. A plate's largest voltage coefficient g is less sensitive, and is 5.1 mV m/N in size, with the field along [111]. The crystal isn't polar, so an equal pressure on all sides gives no polarisation.", "No total e here reaches 0.1 C/m², and two programs' values can differ by 0.02 C/m², so e and the figures that follow from it are rough.", "Those oversensitive figures came out as follows: the largest longitudinal d 1.8 pC/N and the largest shear coefficient 3.2 pC/N.", "A run warned that its k-mesh is coarse for the Berry phase, since the states at two neighbouring points overlap by only 0.75. So e and the figures that follow from it may be off, by an amount that we haven't tested.", "Spin–orbit coupling more than halves the gap in r²SCAN+rVV10, so these values, which leave it out, may be far off."]}, "run_times": {"this_property": ["r²SCAN+rVV10 finite-difference Γ-point phonons with their ground state (4 atoms, 7×7×7 k-mesh): 16 s on 16 vCPUs (AMD EPYC).", "r²SCAN DFPT permittivity and Born charges with their ground state (4 atoms, 7×7×7 k-mesh, 11×11×11 k-mesh for the density and further k-points of its own for the field's response): 2.1 min on 4 vCPUs (AMD EPYC).", "r²SCAN+rVV10 single point with Berry-phase polarisation, 3 runs (4 atoms, 9×9×9 k-mesh): 9 to 21 s each on 4 vCPUs (Intel Xeon), summing to 50 s.", "Together these used 16 vCPU-minutes."]}}